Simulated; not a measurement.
{"title": "HF breaking the Si–O back bond of (*O)₃SiCl, with H₂O as the proton's relay, on α-cristobalite SiO₂(101) with 4.9 Cl per nm²", "sort": "cleavage of a back bond", "process": "chemical etching, by neutral molecules or atoms in a vacuum, with no ions, light or solvent", "equation": "(*O)₃SiCl + HF(g) + H₂O(g) → (*O)₂SiClF + *OH + H₂O(g)", "notation": "A star marks an atom that is bound to the rest of the solid, a dot a dangling bond, and (g) one molecule or atom in the gas.", "surface": "α-cristobalite SiO₂(101) with 4.9 Cl per nm².", "molecules": ["HF, hydrogen fluoride", "H₂O, water"], "series": [{"series": "A molecule breaks one of a surface atom's bonds (the proton's relay: H₂O; the surface: α-cristobalite SiO₂(101) with 4.9 Cl per nm²; the site: 1; the bond: to *O (a back bond); the atom's end groups: Cl; the atom's bonds to the solid: 3)", "what_changes": "the etchant", "here": "HF"}, {"series": "A molecule breaks one of a surface atom's bonds (the etchant: HF; the surface: α-cristobalite SiO₂(101) with 4.9 Cl per nm²; the site: 1; the bond: to *O (a back bond); the atom's end groups: Cl; the atom's bonds to the solid: 3)", "what_changes": "the proton's relay", "here": "H₂O"}, {"series": "A molecule breaks one of a surface atom's bonds (the etchant: HF; the proton's relay: H₂O; the atom's end groups: Cl; the atom's bonds to the solid: 3; the kind of bond: one to the solid)", "what_changes": "the surface and its site, and where an atom has unlike bonds the one that breaks", "here": "α-cristobalite SiO₂(101) with 4.9 Cl per nm²; site 1; (*O)₃SiCl; bond to *O (a back bond)"}], "method": {"slab": "The slab was cut from the bulk crystal, with two sheets of tetrahedra. Its lowest layers are held at the bulk's places, and their cut bonds are capped with H. Its top was annealed with the learned potential PET-MAD-S 1.6, and r²SCAN+rVV10 then chose among several forms. For this record DFT relaxed all but the 40 held atoms of the slab's 104 (Si₃₂H₈O₅₆Cl₈), in a periodic cell of 12.86 by 12.86 Å at 99° (1.63 nm²) that is 22.5 Å high. The cell's sides and the held atoms' places were set beforehand, with our DFT code, another plane-wave PAW code.", "dft": "Plane-wave PAW DFT in VASP 6.6.1, with a cutoff of 500 eV, the Γ point alone, Gaussian smearing of 0.01 eV and a dipole correction. Each gas is one molecule in a box, at the same cutoff. The PAW datasets are VASP's Cl_h, F_GW_new, H_GW, O_GW_new and Si, whose projectors are applied in real space on slabs. Structures were converged on r²SCAN+rVV10's own forces, to 0.03 eV/Å unless a doubt says otherwise, by our optimiser, in which a learned potential only chooses the next point. Each energy is then a single point from a fresh start, with its total moment held at a whole number. Where a closed shell on a slab had orbitals that polarise easily, or a narrow gap, a start with opposed moments was tried too, and a triplet if that won, if the gap was narrow or, in r²SCAN+rVV10, if one atom had filled and empty levels close together. A molecule with a small gap was tried at other total moments. Other methods began from r²SCAN+rVV10's moments, and on a slab kept an open shell's total. The lowest state is given, and that search can miss a lower one. The values in HSE06-D3(BJ), rev-vdW-DF2 and RPBE are such single points on r²SCAN+rVV10's structures, and not those methods' own minima or saddles. RPBE has no dispersion term, so can put a state that dispersion binds, as it does a large adsorbed molecule, far too high. Short launches in RPBE start each run, seed its spins, and print the charges of r²SCAN+rVV10's orbitals, which they then hold still. Their energies and forces, of which VASP can warn, aren't used. HSE06's exact exchange is on VASP's coarser grid (PRECFOCK = Fast), which by an estimate puts about 1% of such cases off by 0.02 to 0.05 eV, or over 10% of a small value.", "search": "Paths were searched with the potential PET-MAD (PET-MAD-S 1.6, learned from r²SCAN without spin), with D3(BJ) added. From 3 choices of reacting atoms it relaxed 168 poses with the bonds half made, tried to climb from 21 of them to saddles, and drove the bonds from 16 other starts, and found 18 paths, repeats included. 6 of the lowest paths were then tried in DFT. The record gives one that runs downhill from the gas if there is one, and otherwise the lowest, preferring those without side reactions. Each saddle has a negative curvature in DFT, and was followed down on both sides. A lower path, or another reaction altogether, may exist. Any barrier between the gas and the path's start wasn't searched for in DFT. Beside those counts, a second search from 36 new starts, with another learned potential, offered DFT two further paths. The path that is given came from it. The lowest product was also sought by a second search, from new starts. Adsorbed forms were then sought again, by 234 relaxations on PET-MAD, this time also keeping those in which a proton passes to a base. DFT relaxed none of the new forms.", "clusters": "A value “on a cluster” is the slab's in HSE06-D3(BJ), plus the named method's less HSE06-D3(BJ)'s on H8ClFO4Si2, which is cut from each structure around the reacting atoms, with H on its 5 cut bonds. A gas is its own cluster. Those runs are PySCF's, all-electron and scalar-relativistic (X2C), with density fitting and no counterpoise correction. The functionals are in x2c-TZVPPall with added diffuse functions, and the VV10 and rVV10 terms are evaluated on densities that were converged without them. CCSD(T) is on restricted Hartree–Fock orbitals in x2c-TZVPPall, with a frozen core, and without the empty natural orbitals that MP2 and HSE06 hardly fill. MP2 adds those orbitals and the step to x2c-QZVPPall with diffuse functions, without extrapolating. Whatever the cluster leaves out, such as most of a molecule's binding by dispersion, stays the hybrid's. As a test of the cut, the change from r²SCAN+rVV10 to HSE06-D3(BJ) in the barrier differs by 0.03 eV between cluster and slab, or 3% of that value. In six steps of deposition, ωB97M-V's values on a cluster lay a mean 0.07 eV (6%) from its values on the whole slab in our DFT code, mostly binding more, and 0.19 eV (25%) for one adsorption.", "zero_point_terms": "They are harmonic, from the vibrations of 11 atoms at and around the reacting bonds, with all the others held. DFT's are from central differences of 0.03 Å, which soften the turning of an X–H, so that a free H₂'s or HF's reads up to about 200i cm⁻¹. "}, "known_errors": ["Where 17 saddles from the same search were set against experiments, mostly for small molecules on silicon and metals, r²SCAN+rVV10's energy from the gas was off by 0.38 eV on average (70% of their mean size), and too low in 16. Against seven measured activation energies of eliminations from silanes, halodisilanes and germanes in the gas, r²SCAN+rVV10 with zero-point terms was off by 0.18 eV on average (8%), and missed our mark on the changes between like reactions (0.28 eV off, or about 100% of their mean size). On those molecules ωB97M-V (7%) and CCSD(T) (5%) met our marks. The highest step of one atom's removal didn't predict the measured activation energies of eight whole etches of Si and SiO₂, and missed our mark. Three of those, all by halogens or their atoms, had a stage for which no path to a stable product was found, and the other five were off by 0.8 eV on average (about 80%). These checks, and any counts of repeated searches, are from calculations in our DFT code, another code. The quickest 26 of 28 steps that were searched afresh in both codes had the same sort of outcome, though in one a search found only a part of the path. Their r²SCAN+rVV10 barriers and other energies differed by a mean 0.018 eV (under 2%), and by at most 0.05 eV but for two reaction energies (0.13 and 0.28 eV), whose searches probably found different products. The other 2 weren't compared.", "In a random 44 steps with a whole barrier, a harder search from another seed moved that by a mean 0.04 eV (3%), and lowered no highest saddle by over 0.05 eV, but in two it found only a barrier 0.3 or 0.5 eV (5 or 48%) higher. Of eight with a partial or stray path, it lowered one by 1.05 eV (75% of those barriers' mean). Of 11 with no barrier, it gave a saddle in one. ", "Energies are electronic ones, extrapolated to no smearing, with no zero-point, thermal or entropy terms and no spin–orbit coupling. They hold for this slab and coverage, and the slab's size wasn't varied for this case.", "A lower adsorbed form may still lie nearby. "], "reacting_bonds": {"mechanism_searched": "The reacting Si atom gains F, and the O atom from which it parts gains H. The proton goes by way of H₂O, which takes it and gives up one of its own.", "site_and_mechanism": "by a relay", "bonds_to_form": ["Si81–F105", "O107–H106", "O85–H108"], "bonds_to_break": ["F105–H106", "O107–H108", "Si81–O85"]}, "outcome": "One saddle was found on the path. The step's largest rise is from the path's start to the products apart. The path's end is barely a minimum, and would hardly last.", "values": [{"quantity": "barrier", "definition": "The energy of the saddle less that of the path's start.", "eV": {"r²SCAN+rVV10": 0.98, "CCSD(T) on a cluster": 1.01, "HSE06-D3(BJ)": 1.01, "rev-vdW-DF2": 1.01, "RPBE": 1.3, "ωB97M-V on a cluster": 0.97}}, {"quantity": "saddle's energy from the gas", "definition": "The energy of the saddle less that of the reactants apart. It's negative where the saddle lies below the gas's level.", "eV": {"r²SCAN+rVV10": 0.1, "CCSD(T) on a cluster": 0.36, "HSE06-D3(BJ)": 0.3, "rev-vdW-DF2": 0.27, "RPBE": 1.2, "ωB97M-V on a cluster": 0.26}}, {"quantity": "reverse barrier", "definition": "The energy of the saddle less that of the path's end.", "eV": {"r²SCAN+rVV10": 0.0, "CCSD(T) on a cluster": 0.01, "HSE06-D3(BJ)": 0.0, "rev-vdW-DF2": -0.02, "RPBE": -0.02, "ωB97M-V on a cluster": -0.01}}, {"quantity": "largest rise", "definition": "Each method's own largest rise from one state to a later one, between the reactants and the products, among the states that it calculated. In r²SCAN+rVV10 it's from the path's start to the products apart. In r²SCAN+rVV10 its surface after the step lies 0.88 eV above the lowest product found, so a better way to the gas may need up to that much less.", "eV": {"r²SCAN+rVV10": 1.37, "CCSD(T) on a cluster": 1.31, "HSE06-D3(BJ)": 1.35, "rev-vdW-DF2": 1.36, "RPBE": 1.33, "ωB97M-V on a cluster": 1.32}}, {"quantity": "adsorption energy", "definition": "The energy of the path's start less that of the reactants apart. It's negative where the gas binds, before it reacts. Only places near the reacting sites were searched.", "eV": {"r²SCAN+rVV10": -0.88, "CCSD(T) on a cluster": -0.65, "HSE06-D3(BJ)": -0.71, "rev-vdW-DF2": -0.74, "RPBE": -0.1, "ωB97M-V on a cluster": -0.71}}, {"quantity": "reaction energy", "definition": "The energy of the products apart less that of the reactants apart. It's negative where the step releases energy. The surface after was relaxed from this path's end, and may not be in its lowest form.", "eV": {"r²SCAN+rVV10": 0.48, "CCSD(T) on a cluster": 0.66, "HSE06-D3(BJ)": 0.64, "rev-vdW-DF2": 0.62, "RPBE": 1.18, "ωB97M-V on a cluster": 0.61}}, {"quantity": "reaction energy to the lowest product found", "definition": "The same equation's energy, to the lowest product of a separate search over sites and conformers, which a learned potential proposed and DFT relaxed. No path to that product was calculated. This case's series take this value. Its route or site: by a relay. In it O57 is bonded to H108 and Si53; Si81 is bonded to F105, O78, O85 and Cl101; F105 is bonded to Si81; H108 is bonded to O57.", "eV": {"r²SCAN+rVV10": -0.4, "HSE06-D3(BJ)": -0.22, "rev-vdW-DF2": -0.29, "RPBE": 0.08}, "agreement": "The slab's 3 methods with dispersion agree on the sign, and span 0.18 eV, or 45% of r²SCAN+rVV10's value. RPBE, without dispersion, has the opposite sign to r²SCAN+rVV10."}, {"quantity": "reaction energy before anything leaves", "definition": "The energy of the path's end less that of the reactants apart.", "eV": {"r²SCAN+rVV10": 0.1, "CCSD(T) on a cluster": 0.35, "HSE06-D3(BJ)": 0.3, "rev-vdW-DF2": 0.29, "RPBE": 1.22, "ωB97M-V on a cluster": 0.27}}, {"quantity": "desorption energy of what leaves", "definition": "The energy of the products apart less that of the path's end. It includes the surface's relaxation afterwards, and no barrier to it was searched for. In r²SCAN+rVV10 its surface after the step lies 0.88 eV above the lowest product found, so a better way to the gas may need up to that much less.", "eV": {"r²SCAN+rVV10": 0.39, "CCSD(T) on a cluster": 0.31, "HSE06-D3(BJ)": 0.33, "rev-vdW-DF2": 0.33, "RPBE": -0.04, "ωB97M-V on a cluster": 0.34}}], "notes": ["No rate is given, since the barrier or the vibrations that were calculated don't support one."], "states": {"about": "All of these are r²SCAN+rVV10's, unless a key names another method. An atom's number is its place in the cell, and a bonded neighbour is any atom within about 1.3 times the sum of the covalent radii, which at a saddle can be a mere contact. Energies count from the surface before the step, with any arriving gas far away. An imaginary wavenumber is from DFT's curvature along a direction that the optimiser's model gave, so its size is roughly a lower limit. Stiff vibrations are the harmonic ones above 1300 cm⁻¹, of the atoms around the reacting bonds alone. A slab's gap and edges are those of the whole thin slab at its k-points, surface states and underside included, so they aren't the material's own. Where a molecule has no bound empty level, its LUMO is a state of its box. The dipole is the whole cell's, and is positive where its positive end is on top. Bader's charges are from VASP's smooth valence density, in basins that critic2 found, and in tests lay up to 0.23 e from those of our DFT code (about 6% of Si's, and 10% of H's). ", "in_order": [{"state": "the surface before the step", "is": "a minimum", "lengths_Å": {"Si81–O85": 1.61}, "bonded_neighbours_Å": {"Si81": "O85 1.61, O78 1.61, O57 1.62, Cl101 2.01", "O85": "Si61 1.61, Si81 1.61"}, "bader_charges_e": {"Si81": 3.18, "O85": -1.62}, "gap_eV": {"r²SCAN+rVV10": 6.8, "HSE06-D3(BJ)": 7.76}, "band_edges_from_the_vacuum_eV": {"r²SCAN+rVV10": {"highest_filled": -8.57, "lowest_empty": -1.77}, "HSE06-D3(BJ)": {"highest_filled": -9.27, "lowest_empty": -1.51}}, "dipole_e_Å": -0.62, "angles_deg": {"Si81–O85–Si61": 138}}, {"state": "the first arriving gas", "is": "a molecule of HF", "lengths_Å": {"F105–H106": 0.92}, "stiff_vibrations_per_cm": [4055], "bonded_neighbours_Å": {"F105": "H106 0.92", "H106": "F105 0.92"}, "bader_charges_e": {"F105": -0.77, "H106": 0.77}, "homo_lumo_gap_eV": {"r²SCAN+rVV10": 9.72, "HSE06-D3(BJ)": 10.73}}, {"state": "the second arriving gas", "is": "a molecule of H₂O", "lengths_Å": {"O107–H108": 0.96}, "stiff_vibrations_per_cm": [1629, 3778, 3882], "bonded_neighbours_Å": {"O107": "H108 0.96, H109 0.96", "H108": "O107 0.96"}, "bader_charges_e": {"O107": -1.25, "H108": 0.62}, "homo_lumo_gap_eV": {"r²SCAN+rVV10": 7.19, "HSE06-D3(BJ)": 7.95}}, {"state": "the path's start", "is": "a minimum", "energy_eV": -0.88, "lengths_Å": {"Si81–F105": 3.05, "O107–H106": 1.58, "O85–H108": 2.72, "F105–H106": 0.96, "O107–H108": 0.96, "Si81–O85": 1.62}, "stiff_vibrations_per_cm": [1612, 3212, 3734, 3822], "bonded_neighbours_Å": {"Si81": "O78 1.61, O85 1.62, O57 1.62, Cl101 2.01", "O85": "Si61 1.61, Si81 1.62", "F105": "H106 0.96", "H106": "F105 0.96", "O107": "H108 0.96, H109 0.97", "H108": "O107 0.96"}, "bader_charges_e": {"Si81": 3.19, "O85": -1.62, "F105": -0.81, "H106": 0.76, "O107": -1.29, "H108": 0.67, "sum over the atoms from the gas": -0.01}, "gap_eV": {"r²SCAN+rVV10": 6.66, "HSE06-D3(BJ)": 7.64}, "dipole_e_Å": -0.61}, {"state": "the saddle", "is": "a saddle", "energy_eV": 0.1, "lengths_Å": {"Si81–F105": 1.59, "O107–H106": 0.96, "O85–H108": 1.0, "F105–H106": 2.27, "O107–H108": 1.67, "Si81–O85": 2.56}, "angles_deg": {"H106–F105–Si81": 154, "O85–Si81–F105": 65, "F105–H106–O107": 107, "H108–O107–H106": 102, "O107–H108–O85": 174, "Si81–O85–H108": 103}, "stiff_vibrations_per_cm": [1619, 3147, 3735, 3832], "bonded_neighbours_Å": {"Si81": "F105 1.59, O78 1.62, O57 1.62, Cl101 2.03", "O85": "H108 1.00, Si61 1.60", "F105": "Si81 1.59", "H106": "O107 0.96", "O107": "H106 0.96, H109 0.97", "H108": "O85 1.00"}, "bader_charges_e": {"Si81": 3.19, "O85": -1.5, "F105": -0.84, "H106": 0.67, "O107": -1.29, "H108": 0.7}, "gap_eV": {"r²SCAN+rVV10": 6.33, "HSE06-D3(BJ)": 7.23}, "dipole_e_Å": -0.48}, {"state": "the path's end", "is": "a minimum", "energy_eV": 0.1, "lengths_Å": {"Si81–F105": 1.58, "O107–H106": 0.96, "O85–H108": 0.99, "F105–H106": 2.24, "O107–H108": 1.71, "Si81–O85": 2.8}, "stiff_vibrations_per_cm": [1621, 3238, 3741, 3838], "bonded_neighbours_Å": {"Si81": "F105 1.58, O57 1.61, O78 1.61, Cl101 2.02", "O85": "H108 0.99, Si61 1.59", "F105": "Si81 1.58", "H106": "O107 0.96", "O107": "H106 0.96, H109 0.97", "H108": "O85 0.99"}, "bader_charges_e": {"Si81": 3.19, "O85": -1.51, "F105": -0.84, "H106": 0.66, "O107": -1.29, "H108": 0.7}, "gap_eV": {"r²SCAN+rVV10": 6.45, "HSE06-D3(BJ)": 7.35}, "dipole_e_Å": -0.48}, {"state": "the surface after the step", "is": "a minimum", "lengths_Å": {"Si81–F105": 1.59, "O85–H108": 0.96, "Si81–O85": 3.2}, "stiff_vibrations_per_cm": [3799], "bonded_neighbours_Å": {"Si81": "F105 1.59, O57 1.60, O78 1.60, Cl101 2.00", "O85": "H108 0.96, Si61 1.61", "F105": "Si81 1.59", "H108": "O85 0.96"}, "bader_charges_e": {"Si81": 3.19, "O85": -1.48, "F105": -0.84, "H108": 0.69}, "gap_eV": {"r²SCAN+rVV10": 6.68, "HSE06-D3(BJ)": 7.62}, "band_edges_from_the_vacuum_eV": {"r²SCAN+rVV10": {"highest_filled": -8.39, "lowest_empty": -1.71}, "HSE06-D3(BJ)": {"highest_filled": -9.08, "lowest_empty": -1.46}}, "dipole_e_Å": -0.56}, {"state": "the leaving gas", "is": "a molecule of H₂O", "lengths_Å": {"O107–H106": 0.96}, "stiff_vibrations_per_cm": [1637, 3786, 3889], "bonded_neighbours_Å": {"H106": "O107 0.96", "O107": "H109 0.96, H106 0.96"}, "bader_charges_e": {"H106": 0.62, "O107": -1.25}, "homo_lumo_gap_eV": {"r²SCAN+rVV10": 7.19, "HSE06-D3(BJ)": 7.95}}]}, "structures": {"about": "Positions in Å of the reacting groups and the atoms that hold them, with the vacuum along +z. The minima and saddles are r²SCAN+rVV10's. The slab is periodic in its plane, so two bonded atoms may be printed a cell apart.", "the path's start": "O57 5.40 11.00 11.81; Si61 7.53 13.93 11.78; O78 4.01 13.11 12.34; Si81 5.27 12.25 12.85; O85 6.65 13.09 12.83; Cl101 5.00 11.58 14.73; F105 4.99 14.87 14.38; H106 5.78 14.76 14.92; O107 7.17 14.57 15.67; H108 7.63 13.83 15.26; H109 7.71 15.34 15.47", "the saddle": "O57 5.65 11.23 11.93; Si61 7.78 14.02 11.67; O78 3.94 13.06 12.46; Si81 4.90 11.97 13.16; O85 7.12 13.22 12.88; Cl101 3.99 10.45 14.16; F105 5.44 12.69 14.48; H106 6.50 14.35 15.60; O107 7.40 14.39 15.26; H108 7.26 13.61 13.78; H109 7.61 15.33 15.17", "the path's end": "O57 5.63 11.22 11.93; Si61 7.87 14.01 11.65; O78 3.88 13.01 12.46; Si81 4.85 11.93 13.15; O85 7.39 13.09 12.86; Cl101 4.00 10.46 14.24; F105 5.51 12.72 14.35; H106 6.57 14.30 15.53; O107 7.49 14.33 15.25; H108 7.47 13.48 13.76; H109 7.69 15.27 15.13"}, "run_times": ["search for the lowest product with the learned potential PET-MAD and D3(BJ), 2 runs (106 to 109 atoms): 386 to 404 s each on 16 vCPUs (AMD EPYC).", "search for the step's paths with the learned potential PET-MAD and D3(BJ) (109 atoms): 4,111 s on 16 vCPUs (AMD EPYC).", "starts for a second search with the learned potential PET-MAD and D3(BJ) (109 atoms): 172 s on 8 vCPUs (Intel Xeon).", "searches for saddles and their ends with a learned potential, and not DFT (109 atoms): 84 s on one shared H100.", "single points on a second search's paths with the learned potential PET-MAD and D3(BJ) (109 atoms): 154 s on 4 vCPUs (AMD EPYC).", "first guesses at the step's saddles with the learned potential PET-MAD and D3(BJ) (106 atoms): 298 s on 16 vCPUs (AMD EPYC).", "relaxations with a learned potential, and not DFT (106 atoms): 38 s on one shared H100.", "checks of the proposed structures with the learned potential PET-MAD and D3(BJ) (106 atoms): 17 s on 8 vCPUs (AMD EPYC).", "search for adsorbed complexes with the learned potential PET-MAD and D3(BJ), 2 runs (109 atoms): 587 to 1,135 s each on 16 vCPUs (AMD EPYC, Intel Xeon).", "single points of a molecule or a capped cluster in HSE06-D3(BJ), ωB97M-V, r²SCAN+rVV10, in a triple-zeta basis, in PySCF, 8 runs (2 to 16 atoms): 10 to 153 s each on 8 vCPUs (AMD EPYC, Intel Xeon).", "CCSD(T) of a molecule or a capped cluster in a triple-zeta basis, with MP2 in a quadruple-zeta one, in PySCF, 4 runs (2 to 11 atoms): 6 to 129 s each on 8 vCPUs (AMD EPYC, Intel Xeon).", "CCSD(T) of a molecule or a capped cluster in a triple-zeta basis, with MP2 in a quadruple-zeta one, in PySCF, 4 runs (13 to 16 atoms): 315 to 549 s each on 16 vCPUs (AMD EPYC)."]}